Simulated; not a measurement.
{"formula": "KAgZrS3", "space_group": "P2_1/m", "property": "spin–orbit splittings at the band edges", "method": {"name": "r²SCAN with spin–orbit coupling", "program": "dft", "known_error": "In our tests on 11 semiconductors with no atom heavier than tellurium, r²SCAN's split-off energies were typically 5% under the measured ones (in Carrier and Wei, arXiv:cond-mat/0403409), while its gaps are usually too narrow, and its spin splittings have had only one test against measurement (Sakano et al., arXiv:1205.3005)."}, "notes": ["The bands, and so the gap, were made self-consistent with spin–orbit coupling, with no atom moved.", "The crystal has an inversion, which with time reversal keeps every level twofold, so no band's spins are split.", "Coordinates of k are in the reciprocal axes of the conventional cell.", "The remaining notes are on the crystal's structure and ground state.", "r²SCAN puts Cu's and Ag's filled d levels too high, so such a compound's gap is typically 0.6 to 1.1 eV too narrow, and can close."], "structure": {"cell": {"a": 8.339, "b": 3.86, "c": 9.355, "beta": 108.72}, "sites": [["K", "2e", 0.2322, 0.25, 0.2644], ["Ag", "2e", 0.0746, 0.25, 0.6065], ["Zr", "2e", 0.6834, 0.25, 0.1568], ["S", "2e", 0.1237, 0.25, 0.8817], ["S", "2e", 0.5361, 0.25, 0.8603], ["S", "2e", 0.7423, 0.25, 0.439]], "relaxed_in": "r²SCAN", "starting_structure": "a calculated one from the Alexandria database"}, "values": {"r²SCAN_gap_without_the_coupling_eV": 1.09, "r²SCAN_gap_with_the_coupling_eV": 1.09, "valence_top_at": "Γ", "conduction_bottom_at": "zone-boundary point k = (0, 0, 0.5)", "valence_spin_splitting_meV": 0, "valence_spin_splitting_coefficient_α_eV_Å": 0, "conduction_spin_splitting_meV": 0, "conduction_spin_splitting_coefficient_α_eV_Å": 0}, "ground_state": {"method": "r²SCAN", "program": "dft", "energy_above_hull_meV_per_atom": 0, "magnetic_order": "none"}, "notes_on_the_results": {"notes": ["Without the coupling, neither edge is a threefold level that lies clear of the other bands, so no split-off energy is given."]}, "run_times": {"this_property": ["r²SCAN+SOC single point with band energies (12 atoms, 36 k-points, with a search for the band edges over many further k-points): 11 s on 16 vCPUs (Intel Xeon)."]}}